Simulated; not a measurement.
{"formula": "SrGe2", "space_group": "Pnma", "property": "band gap under pressure", "method": {"name": "r²SCAN, from cells of slightly less and more volume with the shape and atoms relaxed, at 0 K", "program": "dft", "known_error": "In our tests of r²SCAN on nine mostly stiff crystals without moments, the gap's dE/d ln V was on average 1.0 eV from the measured one and its dE/dP 7 meV per GPa, though a soft crystal's error per GPa can be many times that."}, "notes": ["The remaining notes are on the crystal's structure and ground state.", "A real form can lie above another if it is made at high pressure or temperature. DFT can also misrank two forms, as r²SCAN puts rutile above anatase, and hcp Co above bcc."], "values": {"gap_slope_with_pressure_meV_per_GPa": -80.7, "gap_slope_with_log_volume_eV": 2.91, "least_direct_gap_slope_with_log_volume_eV": 2.26, "hydrostatic_bulk_modulus_GPa": 36.0}, "structure": {"cell": {"a": 8.783, "b": 6.586, "c": 11.247}, "sites": [["Sr", "4c", 0.0139, 0.25, 0.1964], ["Sr", "4c", 0.3489, 0.25, 0.9063], ["Ge", "4c", 0.199, 0.25, 0.4538], ["Ge", "4c", 0.436, 0.25, 0.5892], ["Ge", "8d", 0.1966, 0.0573, 0.6485]], "relaxed_in": "r²SCAN", "starting_structure": "a calculated one from the Materials Project"}, "ground_state": {"method": "r²SCAN", "program": "dft", "energy_above_hull_meV_per_atom": 16, "band_gap_eV": 0.63, "magnetic_order": "none"}, "notes_on_the_results": {"notes": ["With 2% less and more volume (steps of 0.02 in ln V), and the shape and atoms relaxed, the pressure changes by +0.76 and −0.68 GPa, which is a bulk modulus of 36.0 GPa. Each 1% of volume changes a by 0.45%, b by 0.27% and c by 0.28%.", "The r²SCAN gap changes by −58 meV when squeezed and by +59 meV when stretched, so dE/d ln V is 2.91 eV and dE/dP is −80.7 meV per GPa.", "The least direct gap changes by −45 meV when squeezed and by +45 meV when stretched, so its dE/d ln V is 2.26 eV and its dE/dP is −62.7 meV per GPa.", "The remaining notes are on the crystal's structure and ground state.", "The crystal lies 16 meV per atom above another structure of this formula, a measured one (COD 7221212) in space group P-3m1.", "At its size, the gap in r²SCAN is typically 20 to 40% too narrow, by our tests, and can be under half the real one."]}, "run_times": {"this_property": ["r²SCAN relaxation in a fixed cell, 8 runs (24 atoms, 72 k-points): from 20 s (1 step) to 41 s (5 steps) on 16 vCPUs (AMD EPYC), summing to 4.0 min.", "r²SCAN single point with band energies, 3 runs (24 atoms, bands at 36 k-points): from 25 s to 28 s (both of those: 54 k-points) on 16 vCPUs (AMD EPYC), summing to 78 s.", "Together these used 85 vCPU-minutes."]}}